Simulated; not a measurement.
{"formula": "Rb2NpSi3O9", "space_group": "P6_3/m", "property": "electric field gradients and quadrupole couplings", "method": {"name": "r²SCAN+U (U = 1 eV on Np)", "program": "dft", "known_error": "In our tests on 74 crystals, none a known magnet or with a U, 83 quadrupole couplings lay typically 10% from the measured ones, but small ones can be far off, and in four salts with nearly degenerate d orbitals Fe's Mössbauer splittings were mostly 1.6 to 3 times too large."}, "notes": ["The gradients are for atoms at rest. Vzz is the tensor's principal value of largest size. A coupling is the size of eQVzz/h, for the isotope's tabulated quadrupole moment Q (Stone, IAEA, INDC(NDS)-0833, 2021). A site's number counts its element's sites in the structure's order.", "Spin–orbit coupling is left out, which can move the gradients at and beside Np. In our tests it moved some heavy elements' by next to nothing, and Bi's in Bi₂Se₃ by over half.", "The gradients are those of the magnetic state, whose order, uneven filling of the orbitals or slight distortion can give a site a gradient or an asymmetry that the structure's symmetry forbids. Where it makes a site's atoms differ, the largest is given. An NQR line leaves out the hyperfine field of that order, which would split it.", "The remaining notes are on the crystal's structure and ground state.", "The ground state's moments on neptunium are the spins alone, without the orbital moments that spin–orbit coupling brings. The real moments on neptunium, and their order, may be quite different, or they may vanish.", "With spin–orbit coupling a gap in r²SCAN+U is usually too narrow, so it needn't be nearer the real one than the gap without.", "r²SCAN+U can choose the wrong magnetic order, or give one to a crystal that really has none."], "caution": "Some of these results are doubtful; see the notes after them.", "values": {"sites": {"Rb": {"Vzz_1e21_V_per_m2": 5.93, "asymmetry": 0.0, "Vzz_axis": "along c", "isotope": "87Rb", "quadrupole_coupling_size_MHz": 19.1, "highest_NQR_line_MHz": 9.57}, "Np": {"Vzz_1e21_V_per_m2": null}, "Si": {"Vzz_1e21_V_per_m2": 3.15, "asymmetry": 0.91}, "O1": {"Vzz_1e21_V_per_m2": 7.68, "asymmetry": 0.37, "isotope": "17O", "quadrupole_coupling_size_MHz": 4.75, "highest_NQR_line_MHz": 1.39}, "O2": {"Vzz_1e21_V_per_m2": 4.68, "asymmetry": 0.15, "isotope": "17O", "quadrupole_coupling_size_MHz": 2.89, "highest_NQR_line_MHz": 0.865}}}, "structure": {"cell": {"a": 7.226, "c": 10.529}, "sites": [["Rb", "4f", "1/3", "2/3", 0.0573], ["Np", "2b", 0, 0, 0], ["Si", "6h", 0.3966, 0.1328, 0.25], ["O", "6h", 0.4921, 0.3931, 0.25], ["O", "12i", 0.0293, 0.7603, 0.6207]], "relaxed_in": "r²SCAN+U (U = 1 eV on Np)", "starting_structure": "a guess, made by putting other elements into another crystal's structure, and relaxing or resizing it with learned potentials"}, "ground_state": {"method": "r²SCAN+U", "program": "dft", "energy_above_hull_meV_per_atom": 0, "magnetic_order": "antiferromagnetic", "kind_of_order_is_decided_in_this_method": false}, "notes_on_the_results": {"notes": ["In 10²¹ V/m², Vzz comes out as −0.18 (asymmetry 0.00) at Np. That isn't given as a value, since the f shell may be partly filled, and this calculation can't be relied on for which of its orbitals are filled.", "Where the asymmetry is near 1, Vzz's sign and axis say little.", "The remaining notes are on the crystal's structure and ground state.", "The magnetic order is undecided, since the lowest states are too close to rank with confidence.", "The gap depends on the order: in r²SCAN+U and on the same k-points, another state, with a net moment of 3.0 μB per formula unit, has a gap that is 0.22 eV narrower.", "The electrons with a U may settle in several states, and this is the lowest that a search found in this cell."]}, "run_times": {"this_property": ["r²SCAN+U single point with electric field gradients (30 atoms, 100 k-points, spin-polarised): 32 s on 16 vCPUs (AMD EPYC)."]}}